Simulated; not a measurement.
{"step": "Mo(PhEt)2* → Mo(PhEt)* + PhEt*", "covered_by": "O*, 16 in the cell, or 9.1 a nm²", "abbreviations": {"PhEt": "ethylbenzene, C8H10"}, "face": "Mo(110)", "about": "Part of a network of reactions for the thermal atomic layer deposition of Mo on itself. The slab was cut from the crystal at rev-vdW-DF2's lattice (a = 3.149 Å), and is 6.7 Å thick, with its lowest 50% of atoms held. In rev-vdW-DF2's tests of this slab with Cl, CO and an adatom, a finer k-mesh than the energies' moved an energy of adsorption by up to 0.03 eV (1.5%), a wider cell (where the site was the same) by 0.02 eV (0.8%), and more held layers by 0.02 eV (0.9%), where the percentages are of those energies' mean size. ", "method": "Plane-wave PAW DFT in our DFT code. rev-vdW-DF2 made the structures and vibrations, from starts that learned potentials proposed, and r²SCAN+rVV10, optB88-vdW and RPBE are single points on those structures. optB88-vdW is close kin to rev-vdW-DF2, so their agreement shows little. RPBE has no dispersion, so it binds large fragments too weakly, to the slab and to each other. A star marks what is adsorbed. Energies are electronic, with no zero-point energy unless they say so. PET-MAD ran with D3 dispersion. The slab is Mo100, with its lowest 50 atoms held, in a cell of 1.75 nm² by 27.5 Å, with a dipole correction. Its k-mesh is 2×2 shifted for structures and 3×3 for energies, which are extrapolated from a Gaussian smearing of 0.2 eV. Each energy had a search for lower electronic states. rev-vdW-DF2's also tested for a magnet, and the other methods have spin only where it found one. In a bond or a structure the slab's atoms are marked (s) and the layer's (l), and z is from the slab's highest atom under the layer alone. Atoms count as bonded within 1.22 times the sum of their covalent radii plus 0.1 Å, and hollows of different stacking aren't told apart. Wavenumbers are with the slab held still, so by the reduced mass the stretch of a bond to one of its atoms is too low, by up to about half where that atom is much the lighter. The layer is held still too, so the stretch of a heavy atom's bond to one of its light atoms can be several times too low. The layer's copies are spectators, and whatever the equation names is added to them. Every structure has that same count, which stay whole on the slab but are arranged anew, and its energy is taken against the layer alone, as its own search arranged it, which needn't be the lowest way. What is added can squeeze the spectators into the rest of a small cell, which can cost more than on a wide face at this coverage. Only a metal atom that is added, bare or in a complex, may bond to spectators, and not if one of its ligands is their like. Any other bond to one counts as another species, and so as another step. Whether such a layer would form, or last at a process's temperature, isn't tested here. Each reactant and product is at its lowest found, in a cell of its own with the whole layer. But Mo(PhEt)2* was sought by landing the free molecule, so a lower form may lie behind a barrier. A path may pass through such a form, and the values still count from the given one.", "the_layer_alone_in_rev-vdW-DF2": {"copies_by_their_bonds": {"O to 3 Mo": 15, "O to 4 Mo": 1}}, "search": "The learned potential PET-MAD began 32 scans, tried tops in 96 further arrangements of the spectators, and refined the lowest. DFT tried 3 of its lowest paths, and a lower one may exist. Moves between sites, of the spectators too, are taken to be faster than the step.", "known_errors": ["Against 15 barriers of small molecules on Ru, Rh, Ir and NiAl, derived from measurements (three are those of functionals that match molecular beams, one of them RPBE), the mean absolute error was 0.41 eV (46% of the mean size) in rev-vdW-DF2, 0.50 (55%) in r²SCAN+rVV10, 0.35 (39%) in optB88-vdW and 0.16 (18%) in RPBE. On average rev-vdW-DF2 put the 7 from the gas 0.56 eV (77%) too low, the 5 splittings on the surface 0.29 eV (31%) too low and the 3 recombinations 0.28 eV (22%) too high. In rev-vdW-DF2, 29 differences between them of over 0.2 eV (0.87 on average) were 58% off, and 86% had the right sign. So rev-vdW-DF2 missed our pass mark (0.2 eV and 25%, with differences under 50% off and 85% right in sign). RPBE met it. Trends between faces are barely tested. No measured case had a halogen, a precursor or a large ligand, or was on Mo or a silicide.", "In all 26 whole reactions that were checked against tabulated enthalpies (of metal halides, carbonyls and RuO₄), all four methods put the way from the gaseous precursor to the film too far uphill, by a mean 1.6 to 1.9 eV a molecule (47% to 57% of the mean size). Their spread doesn't show this error, and how it's shared among the steps is unknown.", "That check is of clean faces. Among spectators only two values were checked, water's binding among O on Ru and CO's barrier to burning among O on Rh (with 0.44 of a layer, against the measured 0.5), and the mean absolute error was 0.18 eV (20% of the mean size) in rev-vdW-DF2, 0.33 (37%) in r²SCAN+rVV10, 0.18 (21%) in optB88-vdW and 0.27 (30%) in RPBE. These are too few for a pass.", "A lower arrangement may exist. A fragment that is no step's reactant has seldom had such a start.", "It found one for 1 of the 2 that had none.", "In 14 random cases with no spin in the narrower cells, VASP's r²SCAN+rVV10 gave the saddles' heights over their two ends within 0.008 eV of this program's on average (1.0% of their mean size), and 0.04 eV at worst."], "outcome": "On the lowest proposed path DFT couldn't converge this step's saddle, so the barrier is only an estimate, which may be too high or too low. The top is no stationary point: DFT relaxed it with its reacting coordinates held where PET-MAD's path was highest, and with springs on any other bond within the adsorbate that was about to part. ", "in_rev-vdW-DF2": {"apart": {"Mo(PhEt)2*": "it lies clear of the slab"}, "at_the_top": {"bonds_to_the_slab_Å": {"C27–Mo(s)": [2.2], "C28–Mo(s)": [2.48, 2.52], "C30–Mo(s)": [2.19], "C32–Mo(s)": [2.47, 2.5], "C34–Mo(s)": [2.38], "C36–Mo(s)": [2.59, 2.65]}, "own_bonds_Å": {"C2–C6": 1.52, "Mo1–C9": 2.22, "C6–C9": 1.51, "Mo1–C10": 2.21, "C9–C10": 1.44, "Mo1–C12": 2.28, "C10–C12": 1.43, "Mo1–C14": 2.26, "C12–C14": 1.42, "Mo1–C16": 2.22, "C14–C16": 1.43, "Mo1–C18": 2.22, "C9–C18": 1.43, "C16–C18": 1.43, "C20–C24": 1.53, "C24–C27": 1.53, "C27–C28": 1.49, "Mo1–C30": 2.2, "C28–C30": 1.49, "Mo1–C32": 2.33, "C30–C32": 1.5, "Mo1–C34": 2.4, "C32–C34": 1.49, "C27–C36": 1.46, "C34–C36": 1.45}, "bader_charge_e": -0.51, "bader_charges_e": {"Mo1": 1.17, "C2": 0.04, "C6": 0.06, "C9": -0.11, "C10": -0.15, "C12": -0.13, "C14": -0.14, "C16": -0.14, "C18": -0.14, "C20": 0.02, "C24": 0.06, "C27": -0.2, "C28": -0.29, "C30": -0.41, "C32": -0.37, "C34": -0.3, "C36": -0.2}, "work_function_eV": {"the_layer_alone": 5.62, "with_it": 4.36}, "moment_of_the_cell_μB": 0.85, "wavenumbers_cm-1": "43i 32 42 50 60 81 94 100 107 110 131 162 180 185 226 229 243 281 282 303 339 355 368 388 409 419 448 461 476 499 511 520 525 584 608 619 663 669 734 750 756 763 773 795 822 833 839 844 871 872 914 936 958 964 976 982 1004 1018 1045 1050 1054 1064 1080 1098 1111 1116 1161 1189 1211 1242 1243 1245 1256 1278 1307 1315 1323 1363 1369 1369 1372 1381 1408 1412 1427 1435 1440 1445 1452 1453 1466 2839 2893 2905 2937 2940 2944 2950 2953 3004 3005 3007 3019 3027 3060 3074 3075 3088 3098 3104 3115", "to_the_nearest_spectators_Å": ["H33–O(l) 2.12", "H21–O(l) 2.34", "H4–O(l) 2.66"]}}, "notes": ["Mo(PhEt)2* is bound differently on the clean face (C to 1 Mo (×3); C to 3 Mo; C to 2 Mo), so the two faces' values are of unlike states.", "The clean face's top is no saddle.", "The top's structure and vibrations were found without spin. Its single point has spin, which lowers it by 0.04 eV in rev-vdW-DF2."], "doubts": ["The barrier to getting through the layer from the gas has no estimate here, and may be what limits this step.", "Some of these results are doubtful; see the notes after them."], "notes_on_the_results": {"doubts": ["Mo(PhEt)2* has no bond to the surface, but a Bader charge of +0.66 e in rev-vdW-DF2. The energy of such a transfer of charge depends on the cell's area, and these functionals tend to overstate it."]}, "run_times": ["a search for a fragment's layers with the learned potential PET-MAD (137 atoms): 3,365 s on 16 vCPUs (AMD EPYC).", "anneals by molecular dynamics, and relaxations with a learned potential, and not DFT (116 atoms): 121 s on one shared H100.", "relaxations with a learned potential, and not DFT (116 atoms): 2 s on one shared H100.", "rev-vdW-DF2 relaxation of a slab in our DFT code, 4 runs (116 atoms): 97 to 156 s each on 16 vCPUs (AMD EPYC).", "rev-vdW-DF2 single point on a slab in our DFT code, with a search for lower electronic states, 2 runs (116 atoms): 69 to 389 s each on 16 vCPUs (AMD EPYC).", "a search for a fragment's poses with the learned potential PET-MAD (137 atoms): 719 s on 16 vCPUs (AMD EPYC).", "a search for a step's saddles with the learned potential PET-MAD, 2 runs (137 to 153 atoms): 5,481 to 6,079 s each on 16 vCPUs (AMD EPYC, Intel Xeon).", "a search for a fragment's poses among spectators with the learned potential PET-MAD (153 atoms): 759 s on 16 vCPUs (AMD EPYC).", "rev-vdW-DF2 search for a saddle and its ends in our DFT code, with the learned potential PET-MAD choosing the steps, 2 runs (153 atoms): 9,809 to 38,195 s each on 16 vCPUs (AMD EPYC, Intel Xeon).", "a run of our DFT code that needed more memory, 2 runs (116 to 153 atoms): 295 to 443 s each on 16 vCPUs (AMD EPYC, Intel Xeon).", "rev-vdW-DF2 single point on a slab in our DFT code, with a search for lower electronic states, 2 runs (116 to 153 atoms): 346 to 2,571 s each on 32 vCPUs (AMD EPYC, Intel Xeon).", "r²SCAN+rVV10 single point on a slab in our DFT code, with a search for lower electronic states (116 atoms): 479 s on 16 vCPUs (AMD EPYC).", "optB88-vdW single point on a slab in our DFT code, with a search for lower electronic states (116 atoms): 127 s on 16 vCPUs (AMD EPYC).", "RPBE single point on a slab in our DFT code, with a search for lower electronic states (116 atoms): 114 s on 16 vCPUs (AMD EPYC).", "r²SCAN+rVV10 single point on a slab in our DFT code, with a search for lower electronic states (153 atoms): 359 s on 32 vCPUs (AMD EPYC).", "optB88-vdW single point on a slab in our DFT code, with a search for lower electronic states (153 atoms): 273 s on 32 vCPUs (AMD EPYC).", "RPBE single point on a slab in our DFT code, with a search for lower electronic states (153 atoms): 384 s on 32 vCPUs (Intel Xeon).", "rev-vdW-DF2 force constants of an adsorbate by finite differences in our DFT code, 7 runs (153 atoms): 1,576 to 3,382 s each on 16 vCPUs (AMD EPYC, Intel Xeon)."]}